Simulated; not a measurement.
{"material": "MgB₂ on BeTe(001)", "family": "metallic compounds on III–V and II–VI semiconductors", "design": {"semiconductor": "BeTe", "face": "(001)", "contact": "MgB2"}, "name": "MgB₂ on BeTe(001)", "semiconductor": "BeTe", "semiconductor_face": "(001)", "contact": "MgB2", "contact_structure": "relaxed from COD 1000026", "contact_space_group": "P6/mmm", "spin": "none, so any magnetic order is left out", "terminating_element": null, "segregated_element": null, "method": "Periodic cells of alternating semiconductor and contact, each with two interfaces and its own orientation of the contact, which takes the strain. The learned potential PET-MAD chose each cell's endings and arrangement. Our DFT code then relaxed all but the semiconductor's middle in r²SCAN (PAW, 480 eV). A barrier joins r²SCAN's Fermi level to the bulk's HSE06 band edges through the electrostatic potential in that middle, with spin–orbit coupling in the valence edge. It and the interface energy are means of the cell's two interfaces. The interface energy is against the bulk semiconductor and the strained contact, whose strain energy is the learned potential's, at the chemical potentials given, which are in the middle of any range that is left free, and against the pure element for any added atoms. That with no reservoir has each cell at the potentials that favour it least, of those that the two crystals allow. A relaxation has settled once its forces are under 0.12 eV/Å and the next step promises under 0.03 eV, or once they are under 0.35 eV/Å and two steps have gained under 0.03 eV.", "check_against_measurements": {"summary": "This method failed its comparison with measurements on such contacts. Against 47 published barriers of cleanly laid contacts on III–V crystals, nearly all pure metals and two on an antimony-covered face, it was 0.30 eV off (root mean square), and 0.19 eV too low on average. The difference between two contacts on one crystal was 0.22 eV off, which is worse than the 0.17 eV of predicting none, though the difference between two semiconductors under one metal did beat that. These compounds, the ordered alloys and interface energies are unchecked. So these values are this method's, and aren't known to be a real contact's.", "properties": {}}, "notes": ["every interface is clean and at 0 K; the search lets the outer 3 to 4 Å of each crystal mix, which for a reactive metal can take up most or all of the contact, as that may be only 11 Å thick", "the search is short and can miss the lowest arrangement, and the barriers have no image lowering or band bending", "the k-mesh is shifted to leave out the zone's centre, so states at a band's very edge aren't sampled; a negative barrier means that the Fermi level lies in the band, and its size is rough", "VASP supplied the band edges' small steps from the k-mesh to the true extrema, and the spin–orbit shift", "the comparison with measurements above has no II–VI crystal; in a separate one, electron barriers on ZnS, ZnTe and CdTe were nearly 0.4 eV too low"], "caution": "Some of these results are doubtful; see the notes after them.", "electron_barrier_eV": 1.19, "hole_barrier_eV": 1.22, "hse06_band_gap_eV": 2.41, "interface_energy_J_per_m2": 0.25, "interface_energy_with_no_reservoir_J_per_m2": 0.68, "values_are": "means over the cells", "cells_without_a_result": 0, "barrier_standard_error_eV": 0.12, "barrier_standard_error_is": "from these cells' scatter", "chemical_potentials_against_the_elements_eV": {"Be": -0.47, "Te": -0.47, "Mg": -0.27, "B": -0.14}, "cells": [{"contact_face": "(0001)", "contact_strains_percent": [6.5, 2.5], "area_angstrom2": 80.1, "formula": "B72Be40Mg45Te45", "electron_barrier_eV": 1.32, "hole_barrier_eV": 1.09, "interface_energy_J_per_m2": -0.11, "k_mesh": [6, 2, 1], "largest_force_eV_per_angstrom": 0.081, "relaxation_settled": true, "thickest_mixed_layer_angstrom": 0.0, "contact_atoms": 117, "contact_atoms_over_3.6_angstrom_from_the_semiconductors": 99, "structure_from_the_learned_potential": {"lattice_angstrom": [[4.002, 4.002, 0.0], [-12.007, 8.005, 0.0], [6.87, -2.88, 40.687]], "species": ["B", "B", "B", "B", "B", "B", "B", "B", "B", "B", "B", "B", "B", "B", "B", "B", "B", "B", "Mg", "Mg", "Mg", "Mg", "Mg", "Mg", "Mg", "Mg", "Mg", "Te", "Te", "Te", "Te", "Te", "Be", "Be", "Be", "Be", "Be", "Te", "Te", "Te", "Te", "Te", "Be", "Be", "Be", "Be", "Be", "Te", "Te", "Te", "Te", "Te", "Be", "Be", "Be", "Be", "Be", "Te", "Te", "Te", "Te", "Te", "Be", "Be", "Be", "Be", "Be", "Te", "Te", "Te", "Te", "Te", "Be", "Be", "Be", "Be", "Be", "Te", "Te", "Te", "Te", "Te", "Be", "Be", "Be", "Be", "Be", "Te", "Te", "Te", "Te", "Te", "Be", "Be", "Be", "Be", "Be", "Te", "Te", "Te", "Te", "Te", "Be", "Be", "Be", "Be", "Be", "Te", "Te", "Te", "Te", "Te", "Mg", "Mg", "Mg", "Mg", "Mg", "Mg", "Mg", "Mg", "Mg", "B", "B", "B", "B", "B", "B", "B", "B", "B", "B", "B", "B", "B", "B", "B", "B", "B", "B", "Mg", "Mg", "Mg", "Mg", "Mg", "Mg", "Mg", "Mg", "Mg", "B", "B", "B", "B", "B", "B", "B", "B", "B", "B", "B", "B", "B", "B", "B", "B", "B", "B", "Mg", "Mg", "Mg", "Mg", "Mg", "Mg", "Mg", "Mg", "Mg", "B", "B", "B", "B", "B", "B", "B", "B", "B", "B", "B", "B", "B", "B", "B", "B", "B", "B", "Mg", "Mg", "Mg", "Mg", "Mg", "Mg", "Mg", "Mg", "Mg"], "cartesian_positions_angstrom": [[-4.009, 6.668, -15.192], [-7.994, 9.366, -15.189], [-3.547, 4.927, -15.19], [-8.456, 11.107, -15.188], [0.43, 2.231, -15.187], [-0.427, 5.798, -15.185], [-11.112, 8.482, -15.17], [-4.894, 3.55, -15.169], [-7.141, 5.789, -15.146], [-8.866, 6.243, -15.143], [1.313, 5.34, -15.142], [-2.679, 8.017, -15.135], [-1.313, 2.69, -15.141], [-9.325, 8.016, -15.13], [1.766, 3.57, -15.129], [-1.765, 4.458, -15.126], [-5.781, 7.133, -15.113], [-6.226, 8.9, -15.112], [-5.341, 5.324, -13.673], [-6.665, 10.707, -13.669], [-0.874, 0.856, -13.662], [-3.129, 3.168, -13.656], [-9.801, 9.801, -13.613], [-2.204, 6.232, -13.614], [-4.419, 8.383, -13.526], [-7.583, 7.644, -13.519], [0.003, 4.01, -13.488], [-7.984, 9.923, -11.356], [-4.014, 6.081, -11.357], [0.012, 2.041, -11.342], [-0.007, 5.965, -11.342], [-8.004, 6.004, -11.307], [-9.998, 9.999, -9.904], [-2.005, 6.009, -9.902], [-2.0, 2.002, -9.911], [-6.012, 6.01, -9.888], [-5.993, 9.999, -9.884], [2.009, 3.999, -8.51], [-2.002, 4.003, -8.509], [-10.006, 8.004, -8.498], [-1.993, 8.004, -8.498], [-6.0, 8.003, -8.482], [0.002, 4.003, -7.081], [4.001, 4.006, -7.072], [-3.997, 4.001, -7.071], [-8.006, 8.006, -7.066], [-3.996, 8.004, -7.067], [0.001, 2.002, -5.669], [-8.003, 6.002, -5.663], [-8.005, 10.008, -5.666], [0.002, 6.001, -5.669], [-3.999, 6.001, -5.666], [-6.004, 10.006, -4.245], [-2.001, 6.004, -4.245], [-6.004, 6.004, -4.245], [2.001, 2.001, -4.245], [-2.001, 2.001, -4.245], [-10.006, 8.005, -2.83], [-2.001, 8.005, -2.83], [-6.004, 8.005, -2.83], [2.001, 4.002, -2.83], [-2.001, 4.002, -2.83], [-4.002, 8.005, -1.415], [0.0, 4.002, -1.415], [-4.002, 4.002, -1.415], [-8.005, 8.005, -1.415], [4.002, 4.002, -1.415], [-8.005, 6.004, 0.0], [0.0, 6.004, 0.0], [-4.002, 6.004, 0.0], [-8.005, 10.006, 0.0], [0.0, 2.001, 0.0], [-2.001, 6.004, 1.415], [2.001, 2.001, 1.415], [-2.001, 2.001, 1.415], [-6.004, 6.004, 1.415], [-6.004, 10.006, 1.415], [-2.001, 8.005, 2.83], [2.001, 4.002, 2.83], [-2.001, 4.002, 2.83], [-6.004, 8.005, 2.83], [-10.006, 8.005, 2.83], [0.0, 4.002, 4.245], [-8.005, 8.005, 4.245], [4.002, 4.002, 4.245], [-4.002, 4.002, 4.245], [-4.002, 8.005, 4.245], [-0.004, 6.004, 5.665], [-8.004, 10.004, 5.664], [-0.002, 2.0, 5.663], [-4.006, 6.003, 5.668], [-8.002, 6.002, 5.667], [-10.008, 10.001, 7.066], [-6.002, 10.005, 7.069], [-2.005, 2.006, 7.067], [-2.006, 6.005, 7.072], [-6.005, 6.005, 7.082], [1.996, 4.0, 8.479], [-10.01, 7.999, 8.496], [-2.004, 4.005, 8.499], [-6.007, 8.012, 8.506], [-6.006, 3.996, 8.505], [-0.012, 0.006, 9.884], [0.003, 3.992, 9.889], [-4.007, 8.006, 9.91], [-8.015, 8.01, 9.901], [-4.003, 3.997, 9.903], [-0.001, 1.997, 11.305], [-7.97, 6.014, 11.335], [-4.043, 5.995, 11.342], [0.078, 5.991, 11.353], [-8.08, 10.022, 11.354], [-6.022, 6.036, 13.485], [-1.653, 1.616, 13.52], [1.609, 2.455, 13.529], [-3.808, 3.833, 13.612], [-8.244, 8.243, 13.62], [-5.182, 9.167, 13.655], [-2.873, 6.911, 13.662], [-7.342, 11.383, 13.666], [-0.712, 4.701, 13.676], [2.864, 3.817, 15.112], [1.097, 4.263, 15.114], [-6.47, 7.807, 15.127], [-5.58, 4.273, 15.128], [-2.025, 3.361, 15.133], [-4.7, 7.353, 15.139], [-3.348, 8.73, 15.14], [-10.029, 8.719, 15.132], [-0.248, 2.9, 15.142], [0.205, 1.175, 15.146], [-9.567, 6.934, 15.164], [-2.488, 5.145, 15.171], [-7.808, 6.468, 15.181], [-4.243, 5.61, 15.186], [-1.113, 6.494, 15.186], [-6.937, 9.589, 15.186], [-8.68, 10.051, 15.188], [0.632, 6.032, 15.189], [-6.027, 6.042, 16.919], [-2.916, 6.933, 16.917], [-8.251, 8.265, 16.92], [-5.136, 9.153, 16.916], [1.532, 2.487, 16.908], [-7.362, 11.381, 16.913], [-0.69, 4.704, 16.915], [-1.578, 1.594, 16.91], [-3.804, 3.817, 16.922], [-4.238, 5.603, 18.611], [-1.126, 6.492, 18.612], [-6.461, 7.828, 18.61], [-3.348, 8.716, 18.609], [-8.686, 10.051, 18.608], [-9.576, 6.938, 18.61], [1.099, 4.27, 18.607], [0.209, 1.157, 18.606], [-2.014, 3.38, 18.61], [-5.591, 4.249, 18.61], [-2.476, 5.139, 18.611], [-7.814, 6.474, 18.61], [-4.701, 7.363, 18.61], [-10.038, 8.697, 18.607], [-6.924, 9.587, 18.61], [-0.254, 2.916, 18.608], [2.858, 3.805, 18.606], [0.636, 6.028, 18.611], [-6.027, 6.038, 20.347], [-2.913, 6.928, 20.348], [-8.249, 8.262, 20.347], [-5.138, 9.15, 20.348], [1.532, 2.481, 20.346], [-7.36, 11.377, 20.346], [-0.69, 4.703, 20.35], [-1.58, 1.59, 20.348], [-3.801, 3.815, 20.35], [-4.238, 5.598, 22.078], [-1.124, 6.488, 22.08], [-6.461, 7.823, 22.078], [-3.347, 8.712, 22.077], [-8.686, 10.045, 22.076], [-9.574, 6.934, 22.077], [1.099, 4.265, 22.081], [0.21, 1.152, 22.078], [-2.014, 3.376, 22.082], [-5.589, 4.246, 22.078], [-2.476, 5.134, 22.08], [-7.813, 6.469, 22.077], [-4.7, 7.358, 22.077], [-10.037, 8.694, 22.076], [-6.924, 9.582, 22.077], [-0.253, 2.911, 22.08], [2.859, 3.801, 22.077], [0.636, 6.024, 22.082], [-6.028, 6.034, 23.775], [-2.913, 6.922, 23.772], [-8.248, 8.255, 23.775], [-5.137, 9.146, 23.772], [1.53, 2.476, 23.778], [-7.361, 11.369, 23.77], [-0.688, 4.697, 23.784], [-1.581, 1.588, 23.783], [-3.8, 3.808, 23.78]]}, "structure_relaxed_in_r2scan": {"lattice_angstrom": [[4.002, 4.002, 0.0], [-12.007, 8.005, 0.0], [6.861, -2.865, 40.723]], "species": ["B", "B", "B", "B", "B", "B", "B", "B", "B", "B", "B", "B", "B", "B", "B", "B", "B", "B", "Mg", "Mg", "Mg", "Mg", "Mg", "Mg", "Mg", "Mg", "Mg", "Te", "Te", "Te", "Te", "Te", "Be", "Be", "Be", "Be", "Be", "Te", "Te", "Te", "Te", "Te", "Be", "Be", "Be", "Be", "Be", "Te", "Te", "Te", "Te", "Te", "Be", "Be", "Be", "Be", "Be", "Te", "Te", "Te", "Te", "Te", "Be", "Be", "Be", "Be", "Be", "Te", "Te", "Te", "Te", "Te", "Be", "Be", "Be", "Be", "Be", "Te", "Te", "Te", "Te", "Te", "Be", "Be", "Be", "Be", "Be", "Te", "Te", "Te", "Te", "Te", "Be", "Be", "Be", "Be", "Be", "Te", "Te", "Te", "Te", "Te", "Be", "Be", "Be", "Be", "Be", "Te", "Te", "Te", "Te", "Te", "Mg", "Mg", "Mg", "Mg", "Mg", "Mg", "Mg", "Mg", "Mg", "B", "B", "B", "B", "B", "B", "B", "B", "B", "B", "B", "B", "B", "B", "B", "B", "B", "B", "Mg", "Mg", "Mg", "Mg", "Mg", "Mg", "Mg", "Mg", "Mg", "B", "B", "B", "B", "B", "B", "B", "B", "B", "B", "B", "B", "B", "B", "B", "B", "B", "B", "Mg", "Mg", "Mg", "Mg", "Mg", "Mg", "Mg", "Mg", "Mg", "B", "B", "B", "B", "B", "B", "B", "B", "B", "B", "B", "B", "B", "B", "B", "B", "B", "B", "Mg", "Mg", "Mg", "Mg", "Mg", "Mg", "Mg", "Mg", "Mg"], "cartesian_positions_angstrom": [[-4.009, 6.66, -15.188], [-7.984, 9.365, -15.186], [-3.532, 4.928, -15.184], [-8.46, 11.096, -15.182], [0.432, 2.221, -15.182], [-0.419, 5.798, -15.183], [-11.095, 8.483, -15.168], [-4.9, 3.539, -15.17], [-7.135, 5.78, -15.156], [-8.86, 6.243, -15.156], [1.316, 5.329, -15.149], [-2.657, 8.022, -15.15], [-1.303, 2.69, -15.149], [-9.335, 8.002, -15.146], [1.785, 3.572, -15.136], [-1.771, 4.448, -15.136], [-5.766, 7.136, -15.13], [-6.227, 8.889, -15.128], [-5.324, 5.336, -13.685], [-6.669, 10.688, -13.681], [-0.864, 0.873, -13.677], [-3.126, 3.145, -13.677], [-9.784, 9.797, -13.637], [-2.21, 6.228, -13.637], [-4.411, 8.413, -13.58], [-7.581, 7.612, -13.579], [0.006, 4.01, -13.54], [-7.997, 9.965, -11.325], [-4.006, 6.055, -11.325], [0.011, 2.039, -11.321], [-0.006, 5.975, -11.322], [-8.004, 6.009, -11.292], [-10.002, 10.006, -9.896], [-2.001, 6.008, -9.897], [-1.998, 2.004, -9.895], [-6.008, 6.011, -9.883], [-5.994, 10.004, -9.882], [2.007, 4.004, -8.492], [-2.003, 4.005, -8.492], [-10.009, 8.008, -8.485], [-1.995, 8.006, -8.487], [-6.001, 8.007, -8.474], [0.002, 4.004, -7.075], [4.002, 4.005, -7.068], [-3.999, 4.002, -7.069], [-8.006, 8.007, -7.066], [-3.996, 8.005, -7.066], [-0.0, 2.004, -5.66], [-8.004, 6.005, -5.657], [-8.005, 10.008, -5.658], [0.001, 6.003, -5.66], [-4.001, 6.002, -5.658], [-6.004, 10.006, -4.245], [-2.001, 6.004, -4.245], [-6.004, 6.004, -4.245], [2.001, 2.001, -4.245], [-2.001, 2.001, -4.245], [-10.006, 8.005, -2.83], [-2.001, 8.005, -2.83], [-6.004, 8.005, -2.83], [2.001, 4.002, -2.83], [-2.001, 4.002, -2.83], [-4.002, 8.005, -1.415], [0.0, 4.002, -1.415], [-4.002, 4.002, -1.415], [-8.005, 8.005, -1.415], [4.002, 4.002, -1.415], [-8.005, 6.004, 0.0], [0.0, 6.004, 0.0], [-4.002, 6.004, 0.0], [-8.005, 10.006, 0.0], [0.0, 2.001, 0.0], [-2.001, 6.004, 1.415], [2.001, 2.001, 1.415], [-2.001, 2.001, 1.415], [-6.004, 6.004, 1.415], [-6.004, 10.006, 1.415], [-2.001, 8.005, 2.83], [2.001, 4.002, 2.83], [-2.001, 4.002, 2.83], [-6.004, 8.005, 2.83], [-10.006, 8.005, 2.83], [0.0, 4.002, 4.245], [-8.005, 8.005, 4.245], [4.002, 4.002, 4.245], [-4.002, 4.002, 4.245], [-4.002, 8.005, 4.245], [-0.002, 6.005, 5.656], [-8.004, 10.005, 5.655], [-0.0, 2.001, 5.654], [-4.004, 6.004, 5.658], [-8.004, 6.003, 5.657], [-10.006, 10.003, 7.062], [-6.002, 10.004, 7.064], [-2.002, 2.006, 7.062], [-2.003, 6.005, 7.064], [-6.004, 6.003, 7.07], [2.002, 4.003, 8.468], [-10.005, 8.0, 8.479], [-2.002, 4.008, 8.482], [-6.005, 8.008, 8.484], [-6.003, 3.998, 8.486], [-0.004, 0.008, 9.874], [0.006, 3.996, 9.874], [-4.003, 8.005, 9.886], [-8.007, 8.006, 9.887], [-4.0, 4.0, 9.889], [-0.001, 2.002, 11.283], [-7.973, 6.011, 11.308], [-4.038, 5.995, 11.315], [0.052, 5.999, 11.316], [-8.044, 10.012, 11.314], [-6.026, 6.035, 13.528], [-1.626, 1.616, 13.562], [1.576, 2.451, 13.573], [-3.812, 3.82, 13.622], [-8.248, 8.254, 13.628], [-5.166, 9.17, 13.661], [-2.894, 6.908, 13.668], [-7.358, 11.37, 13.668], [-0.702, 4.709, 13.673], [2.853, 3.805, 15.117], [1.098, 4.269, 15.12], [-6.467, 7.816, 15.125], [-5.59, 4.259, 15.122], [-2.019, 3.372, 15.132], [-4.71, 7.346, 15.136], [-3.348, 8.732, 15.137], [-10.042, 8.7, 15.137], [-0.257, 2.895, 15.141], [0.204, 1.173, 15.145], [-9.564, 6.942, 15.154], [-2.497, 5.131, 15.157], [-7.817, 6.462, 15.168], [-4.242, 5.611, 15.171], [-1.11, 6.5, 15.168], [-6.947, 9.576, 15.171], [-8.68, 10.054, 15.174], [0.624, 6.021, 15.173], [-6.03, 6.037, 16.949], [-2.92, 6.926, 16.953], [-8.251, 8.26, 16.959], [-5.136, 9.15, 16.953], [1.528, 2.48, 16.946], [-7.368, 11.374, 16.954], [-0.689, 4.702, 16.954], [-1.58, 1.59, 16.945], [-3.807, 3.813, 16.959], [-4.234, 5.607, 18.616], [-1.124, 6.494, 18.618], [-6.458, 7.829, 18.615], [-3.346, 8.719, 18.615], [-8.683, 10.054, 18.616], [-9.573, 6.939, 18.618], [1.101, 4.272, 18.613], [0.212, 1.159, 18.613], [-2.011, 3.381, 18.616], [-5.6, 4.243, 18.615], [-2.485, 5.136, 18.618], [-7.822, 6.469, 18.617], [-4.71, 7.357, 18.615], [-10.047, 8.692, 18.615], [-6.931, 9.583, 18.618], [-0.263, 2.91, 18.614], [2.85, 3.799, 18.612], [0.628, 6.024, 18.618], [-6.028, 6.036, 20.356], [-2.915, 6.925, 20.359], [-8.253, 8.261, 20.356], [-5.14, 9.15, 20.357], [1.532, 2.478, 20.356], [-7.363, 11.373, 20.358], [-0.693, 4.703, 20.358], [-1.582, 1.589, 20.357], [-3.805, 3.813, 20.358], [-4.237, 5.603, 22.095], [-1.122, 6.493, 22.097], [-6.459, 7.83, 22.096], [-3.346, 8.719, 22.096], [-8.684, 10.05, 22.094], [-9.571, 6.939, 22.096], [1.101, 4.272, 22.098], [0.21, 1.158, 22.095], [-2.012, 3.382, 22.099], [-5.596, 4.245, 22.094], [-2.486, 5.132, 22.098], [-7.823, 6.466, 22.096], [-4.709, 7.357, 22.094], [-10.044, 8.692, 22.094], [-6.934, 9.578, 22.097], [-0.263, 2.908, 22.097], [2.851, 3.8, 22.093], [0.626, 6.021, 22.1], [-6.029, 6.04, 23.76], [-2.916, 6.927, 23.754], [-8.253, 8.255, 23.76], [-5.14, 9.149, 23.764], [1.53, 2.482, 23.757], [-7.363, 11.37, 23.753], [-0.693, 4.699, 23.768], [-1.582, 1.592, 23.767], [-3.805, 3.808, 23.76]]}}, {"contact_face": "(0001)", "contact_strains_percent": [2.5, -4.2], "area_angstrom2": 96.1, "formula": "B96Be49Mg57Te54", "electron_barrier_eV": 1.07, "hole_barrier_eV": 1.34, "interface_energy_J_per_m2": 0.6, "rough_electron_barriers_at_the_semiconductors_upper_and_lower_faces_from_the_field_in_its_middle_eV": [0.98, 1.15], "k_mesh": [4, 4, 1], "largest_force_eV_per_angstrom": 0.112, "relaxation_settled": true, "thickest_mixed_layer_angstrom": 1.1, "contact_atoms": 153, "contact_atoms_over_3.6_angstrom_from_the_semiconductors": 121, "structure_from_the_learned_potential": {"lattice_angstrom": [[4.002, 8.005, 0.0], [-8.005, 8.005, 0.0], [0.06, -1.422, 40.813]], "species": ["B", "B", "B", "B", "B", "B", "B", "B", "B", "B", "B", "B", "B", "B", "B", "B", "B", "B", "B", "B", "B", "B", "B", "B", "Be", "Mg", "Mg", "Mg", "Mg", "Mg", "Mg", "Mg", "Mg", "Mg", "Mg", "Te", "Te", "Te", "Te", "Te", "Te", "Be", "Be", "Be", "Be", "Be", "Be", "Te", "Te", "Te", "Te", "Te", "Te", "Be", "Be", "Be", "Be", "Be", "Be", "Te", "Te", "Te", "Te", "Te", "Te", "Be", "Be", "Be", "Be", "Be", "Be", "Te", "Te", "Te", "Te", "Te", "Te", "Be", "Be", "Be", "Be", "Be", "Be", "Te", "Te", "Te", "Te", "Te", "Te", "Be", "Be", "Be", "Be", "Be", "Be", "Te", "Te", "Te", "Te", "Te", "Te", "Be", "Be", "Be", "Be", "Be", "Be", "Te", "Te", "Te", "Te", "Te", "Te", "Be", "Be", "Be", "Be", "Be", "Be", "Te", "Te", "Te", "Te", "Te", "Te", "Be", "Be", "Be", "Be", "Be", "Be", "Te", "Te", "Te", "Te", "Te", "Te", "Mg", "Mg", "Mg", "Mg", "Mg", "Mg", "Mg", "Mg", "Mg", "Mg", "Mg", "B", "B", "B", "B", "B", "B", "B", "B", "B", "B", "B", "B", "B", "B", "B", "B", "B", "B", "B", "B", "B", "B", "B", "B", "Mg", "Mg", "Mg", "Mg", "Mg", "Mg", "Mg", "Mg", "Mg", "Mg", "Mg", "Mg", "B", "B", "B", "B", "B", "B", "B", "B", "B", "B", "B", "B", "B", "B", "B", "B", "B", "B", "B", "B", "B", "B", "B", "B", "Mg", "Mg", "Mg", "Mg", "Mg", "Mg", "Mg", "Mg", "Mg", "Mg", "Mg", "Mg", "B", "B", "B", "B", "B", "B", "B", "B", "B", "B", "B", "B", "B", "B", "B", "B", "B", "B", "B", "B", "B", "B", "B", "B", "Mg", "Mg", "Mg", "Mg", "Mg", "Mg", "Mg", "Mg", "Mg", "Mg", "Mg", "Mg"], "cartesian_positions_angstrom": [[-7.629, 8.557, -15.308], [-6.208, 9.453, -15.315], [-1.248, 3.21, -15.257], [0.169, 4.106, -15.238], [-1.129, 1.445, -15.245], [-6.334, 11.208, -15.238], [-4.616, 8.568, -15.25], [-0.277, 11.199, -15.189], [-2.825, 4.098, -15.182], [-4.507, 6.782, -15.212], [-3.533, 14.782, -15.221], [0.068, 5.886, -15.169], [-3.314, 11.208, -15.186], [-0.163, 9.451, -15.162], [-3.186, 9.452, -15.183], [-4.869, 12.108, -15.174], [-5.962, 5.891, -15.183], [-2.948, 5.907, -15.165], [-1.856, 12.109, -15.147], [-4.971, 13.904, -15.139], [1.423, 8.55, -15.104], [-1.5, 6.782, -15.089], [-1.624, 8.551, -15.074], [1.524, 6.787, -15.066], [-6.085, 7.705, -14.564], [-4.936, 10.288, -13.687], [-4.37, 4.934, -13.622], [-3.406, 12.968, -13.618], [-1.326, 4.92, -13.586], [1.427, 10.339, -13.625], [1.564, 4.914, -13.552], [-1.771, 10.341, -13.539], [-0.037, 7.741, -13.458], [-3.23, 7.718, -13.444], [3.252, 7.883, -13.408], [-0.043, 2.103, -11.6], [0.005, 5.984, -11.309], [-0.012, 9.955, -11.315], [-4.063, 14.079, -11.275], [-3.904, 9.946, -11.28], [-3.973, 6.067, -11.242], [-6.105, 9.999, -10.015], [-1.876, 2.007, -9.974], [-6.028, 6.044, -9.892], [-1.993, 5.97, -9.851], [1.993, 5.98, -9.839], [-1.963, 10.009, -9.827], [2.008, 8.022, -8.512], [1.985, 3.958, -8.515], [-6.027, 8.041, -8.52], [-1.987, 3.967, -8.49], [-1.994, 12.032, -8.49], [-1.98, 7.992, -8.466], [-4.012, 11.998, -7.082], [-4.016, 8.016, -7.08], [3.996, 8.008, -7.073], [-3.994, 4.004, -7.068], [0.004, 3.989, -7.064], [0.022, 8.012, -7.058], [0.0, 1.995, -5.657], [0.008, 5.999, -5.668], [0.001, 10.01, -5.66], [-4.003, 6.008, -5.672], [-4.002, 10.006, -5.668], [-4.005, 14.004, -5.676], [-2.001, 14.008, -4.245], [-6.004, 10.006, -4.245], [2.001, 6.004, -4.245], [-2.001, 2.001, -4.245], [-2.001, 6.004, -4.245], [-2.001, 10.006, -4.245], [-6.004, 8.005, -2.83], [-6.004, 12.007, -2.83], [2.001, 8.005, -2.83], [-2.001, 4.002, -2.83], [-2.001, 8.005, -2.83], [-2.001, 12.007, -2.83], [-4.002, 4.002, -1.415], [-4.002, 8.005, -1.415], [-4.002, 12.007, -1.415], [0.0, 0.0, -1.415], [0.0, 4.002, -1.415], [0.0, 8.005, -1.415], [-4.002, 6.004, 0.0], [-4.002, 10.006, 0.0], [-4.002, 14.008, 0.0], [0.0, 2.001, 0.0], [0.0, 6.004, 0.0], [0.0, 10.006, 0.0], [-2.001, 2.001, 1.415], [-2.001, 6.004, 1.415], [-2.001, 10.006, 1.415], [-6.004, 6.004, 1.415], [-6.004, 10.006, 1.415], [2.001, 6.004, 1.415], [-2.001, 4.002, 2.83], [-2.001, 8.005, 2.83], [-2.001, 12.007, 2.83], [-6.004, 8.005, 2.83], [-6.004, 12.007, 2.83], [2.001, 8.005, 2.83], [0.0, 0.0, 4.245], [0.0, 4.002, 4.245], [0.0, 8.005, 4.245], [-4.002, 4.002, 4.245], [-4.002, 8.005, 4.245], [-4.002, 12.007, 4.245], [-0.011, 2.0, 5.673], [0.002, 6.003, 5.665], [0.008, 10.001, 5.674], [-4.004, 6.003, 5.663], [-4.001, 10.004, 5.67], [-4.0, 14.011, 5.664], [-6.013, 10.037, 7.06], [2.008, 6.024, 7.064], [-6.003, 6.009, 7.063], [-2.007, 5.987, 7.059], [-1.994, 9.97, 7.067], [1.998, 10.003, 7.1], [-1.996, 11.979, 8.467], [-6.006, 8.039, 8.479], [1.984, 4.04, 8.491], [-1.982, 7.956, 8.51], [-1.988, 4.011, 8.518], [1.983, 7.994, 8.536], [-4.008, 12.039, 9.839], [-4.002, 7.972, 9.857], [0.007, 0.051, 9.885], [-0.005, 11.968, 9.871], [0.01, 4.201, 9.938], [-0.014, 7.824, 9.971], [-3.909, 14.035, 11.257], [-3.928, 10.018, 11.265], [-4.131, 5.961, 11.265], [-0.002, 2.144, 11.308], [-0.001, 9.909, 11.326], [-0.004, 5.976, 11.634], [-6.019, 6.243, 13.432], [1.59, 3.59, 13.523], [-2.742, 6.236, 13.544], [1.298, 8.873, 13.592], [-1.286, 3.645, 13.553], [-1.648, 8.945, 13.532], [-3.38, 11.604, 13.57], [2.73, 6.258, 13.558], [-0.317, 11.621, 13.574], [-4.682, 8.915, 13.638], [0.31, 0.887, 13.672], [-1.894, 12.503, 15.076], [-2.872, 4.492, 15.127], [-6.13, 8.002, 15.121], [-2.774, 2.696, 15.139], [-4.932, 12.495, 15.128], [-4.554, 7.119, 15.123], [-4.436, 5.386, 15.129], [-3.47, 13.383, 15.13], [-3.59, 15.113, 15.138], [2.848, 8.011, 15.152], [-3.095, 8.018, 15.133], [-1.779, 10.7, 15.129], [-1.249, 1.814, 15.167], [-6.244, 9.822, 15.171], [-4.802, 10.705, 15.162], [-3.224, 9.819, 15.17], [-0.223, 9.804, 15.189], [0.201, 2.71, 15.2], [1.382, 7.128, 15.212], [-0.12, 8.032, 15.205], [-1.534, 7.144, 15.213], [0.095, 4.48, 15.222], [-1.411, 5.378, 15.222], [1.511, 5.366, 15.228], [1.319, 8.927, 16.938], [2.982, 6.254, 16.927], [-3.341, 11.597, 16.905], [-1.675, 8.928, 16.93], [-0.013, 6.258, 16.954], [1.655, 3.589, 16.935], [-4.68, 8.924, 16.911], [-3.006, 6.254, 16.923], [-1.349, 3.587, 16.938], [0.315, 0.918, 16.92], [-6.013, 6.252, 16.903], [-0.338, 11.596, 16.91], [-1.236, 1.805, 18.645], [-3.57, 15.147, 18.626], [-1.901, 12.477, 18.626], [-0.234, 9.81, 18.655], [1.432, 7.143, 18.664], [-4.903, 12.478, 18.642], [-3.234, 9.811, 18.636], [-1.569, 7.142, 18.662], [0.097, 4.472, 18.667], [-6.237, 9.811, 18.635], [-4.569, 7.142, 18.624], [-2.903, 4.472, 18.646], [2.882, 8.034, 18.644], [-3.453, 13.37, 18.626], [-1.783, 10.704, 18.638], [-0.118, 8.036, 18.668], [1.548, 5.366, 18.661], [-4.786, 10.705, 18.635], [-3.118, 8.035, 18.642], [-1.453, 5.365, 18.666], [0.214, 2.699, 18.653], [-6.121, 8.035, 18.624], [-4.452, 5.365, 18.629], [-2.788, 2.699, 18.647], [1.323, 8.924, 20.4], [2.988, 6.252, 20.383], [-3.343, 11.588, 20.378], [-1.676, 8.923, 20.399], [-0.011, 6.254, 20.41], [1.66, 3.587, 20.391], [-4.674, 8.926, 20.373], [-3.006, 6.254, 20.39], [-1.346, 3.586, 20.4], [0.322, 0.921, 20.375], [-6.011, 6.253, 20.365], [-0.34, 11.588, 20.39], [-1.233, 1.803, 22.121], [-3.573, 15.144, 22.083], [-1.898, 12.47, 22.108], [-0.23, 9.806, 22.145], [1.433, 7.137, 22.145], [-4.904, 12.474, 22.132], [-3.229, 9.809, 22.131], [-1.563, 7.138, 22.154], [0.102, 4.471, 22.141], [-6.235, 9.812, 22.105], [-4.558, 7.144, 22.09], [-2.896, 4.47, 22.14], [2.882, 8.03, 22.113], [-3.46, 13.364, 22.091], [-1.78, 10.699, 22.138], [-0.114, 8.03, 22.154], [1.548, 5.364, 22.147], [-4.786, 10.701, 22.124], [-3.112, 8.033, 22.134], [-1.445, 5.364, 22.157], [0.218, 2.698, 22.118], [-6.12, 8.037, 22.079], [-4.444, 5.362, 22.11], [-2.781, 2.695, 22.139], [1.33, 8.911, 23.868], [2.979, 6.244, 23.847], [-3.352, 11.583, 23.847], [-1.67, 8.913, 23.874], [0.001, 6.25, 23.91], [1.659, 3.591, 23.867], [-4.674, 8.932, 23.821], [-2.992, 6.25, 23.862], [-1.329, 3.588, 23.876], [0.324, 0.918, 23.816], [-6.014, 6.256, 23.714], [-0.334, 11.587, 23.86]]}, "structure_relaxed_in_r2scan": {"lattice_angstrom": [[4.002, 8.005, 0.0], [-8.005, 8.005, 0.0], [0.043, -1.416, 40.869]], "species": ["B", "B", "B", "B", "B", "B", "B", "B", "B", "B", "B", "B", "B", "B", "B", "B", "B", "B", "B", "B", "B", "B", "B", "B", "Be", "Mg", "Mg", "Mg", "Mg", "Mg", "Mg", "Mg", "Mg", "Mg", "Mg", "Te", "Te", "Te", "Te", "Te", "Te", "Be", "Be", "Be", "Be", "Be", "Be", "Te", "Te", "Te", "Te", "Te", "Te", "Be", "Be", "Be", "Be", "Be", "Be", "Te", "Te", "Te", "Te", "Te", "Te", "Be", "Be", "Be", "Be", "Be", "Be", "Te", "Te", "Te", "Te", "Te", "Te", "Be", "Be", "Be", "Be", "Be", "Be", "Te", "Te", "Te", "Te", "Te", "Te", "Be", "Be", "Be", "Be", "Be", "Be", "Te", "Te", "Te", "Te", "Te", "Te", "Be", "Be", "Be", "Be", "Be", "Be", "Te", "Te", "Te", "Te", "Te", "Te", "Be", "Be", "Be", "Be", "Be", "Be", "Te", "Te", "Te", "Te", "Te", "Te", "Be", "Be", "Be", "Be", "Be", "Be", "Te", "Te", "Te", "Te", "Te", "Te", "Mg", "Mg", "Mg", "Mg", "Mg", "Mg", "Mg", "Mg", "Mg", "Mg", "Mg", "B", "B", "B", "B", "B", "B", "B", "B", "B", "B", "B", "B", "B", "B", "B", "B", "B", "B", "B", "B", "B", "B", "B", "B", "Mg", "Mg", "Mg", "Mg", "Mg", "Mg", "Mg", "Mg", "Mg", "Mg", "Mg", "Mg", "B", "B", "B", "B", "B", "B", "B", "B", "B", "B", "B", "B", "B", "B", "B", "B", "B", "B", "B", "B", "B", "B", "B", "B", "Mg", "Mg", "Mg", "Mg", "Mg", "Mg", "Mg", "Mg", "Mg", "Mg", "Mg", "Mg", "B", "B", "B", "B", "B", "B", "B", "B", "B", "B", "B", "B", "B", "B", "B", "B", "B", "B", "B", "B", "B", "B", "B", "B", "Mg", "Mg", "Mg", "Mg", "Mg", "Mg", "Mg", "Mg", "Mg", "Mg", "Mg", "Mg"], "cartesian_positions_angstrom": [[-7.616, 8.553, -15.32], [-6.202, 9.448, -15.314], [-1.242, 3.212, -15.267], [0.173, 4.119, -15.263], [-1.121, 1.458, -15.244], [-6.324, 11.207, -15.232], [-4.61, 8.554, -15.251], [-0.265, 11.203, -15.175], [-2.824, 4.111, -15.166], [-4.502, 6.778, -15.217], [-3.519, 14.78, -15.245], [0.073, 5.896, -15.176], [-3.304, 11.206, -15.177], [-0.159, 9.462, -15.16], [-3.184, 9.455, -15.178], [-4.861, 12.11, -15.163], [-5.951, 5.889, -15.207], [-2.939, 5.903, -15.158], [-1.847, 12.108, -15.143], [-4.959, 13.9, -15.143], [1.433, 8.556, -15.104], [-1.501, 6.794, -15.11], [-1.614, 8.553, -15.103], [1.533, 6.796, -15.076], [-6.078, 7.693, -14.577], [-4.903, 10.273, -13.705], [-4.374, 4.962, -13.646], [-3.4, 13.002, -13.641], [-1.32, 4.94, -13.608], [1.425, 10.339, -13.634], [1.567, 4.93, -13.581], [-1.754, 10.336, -13.564], [-0.032, 7.724, -13.507], [-3.216, 7.705, -13.491], [3.234, 7.858, -13.456], [-0.085, 2.064, -11.549], [0.012, 5.985, -11.296], [-0.028, 9.973, -11.294], [-4.039, 14.09, -11.262], [-3.946, 9.979, -11.253], [-3.963, 6.072, -11.234], [-6.121, 9.985, -10.01], [-1.904, 1.999, -9.954], [-6.014, 6.045, -9.883], [-1.988, 5.97, -9.846], [2.008, 5.974, -9.847], [-1.988, 10.01, -9.836], [2.0, 8.01, -8.494], [1.976, 3.957, -8.507], [-6.03, 8.035, -8.496], [-1.992, 3.97, -8.478], [-1.997, 12.028, -8.478], [-1.987, 7.995, -8.456], [-4.016, 11.996, -7.084], [-4.017, 8.013, -7.077], [3.992, 8.001, -7.069], [-3.997, 4.004, -7.067], [0.0, 3.99, -7.064], [0.015, 8.008, -7.058], [-0.002, 1.994, -5.65], [0.004, 6.0, -5.656], [0.0, 10.01, -5.652], [-4.004, 6.008, -5.661], [-4.003, 10.006, -5.659], [-4.008, 14.0, -5.665], [-2.001, 14.008, -4.245], [-6.004, 10.006, -4.245], [2.001, 6.004, -4.245], [-2.001, 2.001, -4.245], [-2.001, 6.004, -4.245], [-2.001, 10.006, -4.245], [-6.004, 8.005, -2.83], [-6.004, 12.007, -2.83], [2.001, 8.005, -2.83], [-2.001, 4.002, -2.83], [-2.001, 8.005, -2.83], [-2.001, 12.007, -2.83], [-4.002, 4.002, -1.415], [-4.002, 8.005, -1.415], [-4.002, 12.007, -1.415], [0.0, 0.0, -1.415], [0.0, 4.002, -1.415], [0.0, 8.005, -1.415], [-4.002, 6.004, 0.0], [-4.002, 10.006, 0.0], [-4.002, 14.008, 0.0], [0.0, 2.001, 0.0], [0.0, 6.004, 0.0], [0.0, 10.006, 0.0], [-2.001, 2.001, 1.415], [-2.001, 6.004, 1.415], [-2.001, 10.006, 1.415], [-6.004, 6.004, 1.415], [-6.004, 10.006, 1.415], [2.001, 6.004, 1.415], [-2.001, 4.002, 2.83], [-2.001, 8.005, 2.83], [-2.001, 12.007, 2.83], [-6.004, 8.005, 2.83], [-6.004, 12.007, 2.83], [2.001, 8.005, 2.83], [0.0, 0.0, 4.245], [0.0, 4.002, 4.245], [0.0, 8.005, 4.245], [-4.002, 4.002, 4.245], [-4.002, 8.005, 4.245], [-4.002, 12.007, 4.245], [-0.008, 2.001, 5.66], [0.001, 6.004, 5.653], [0.01, 10.005, 5.66], [-4.002, 6.005, 5.651], [-3.999, 10.005, 5.658], [-4.0, 14.012, 5.653], [-6.008, 10.035, 7.053], [2.008, 6.02, 7.057], [-5.999, 6.01, 7.052], [-2.005, 5.99, 7.055], [-1.99, 9.979, 7.059], [2.0, 10.003, 7.089], [-1.993, 11.991, 8.45], [-6.002, 8.034, 8.452], [1.989, 4.037, 8.471], [-1.976, 7.968, 8.485], [-1.986, 4.011, 8.493], [1.986, 7.994, 8.51], [-4.004, 12.047, 9.828], [-3.994, 7.989, 9.83], [0.012, 0.047, 9.862], [0.001, 11.985, 9.855], [0.015, 4.18, 9.926], [-0.008, 7.824, 9.964], [-3.912, 14.039, 11.234], [-3.952, 10.028, 11.236], [-4.088, 5.986, 11.232], [-0.011, 2.116, 11.264], [-0.004, 9.929, 11.296], [0.009, 5.96, 11.572], [-6.014, 6.23, 13.458], [1.596, 3.591, 13.532], [-2.813, 6.244, 13.589], [1.282, 8.875, 13.582], [-1.284, 3.654, 13.537], [-1.649, 8.936, 13.54], [-3.374, 11.587, 13.567], [2.782, 6.242, 13.584], [-0.323, 11.6, 13.578], [-4.68, 8.918, 13.623], [0.306, 0.9, 13.651], [-1.894, 12.484, 15.08], [-2.871, 4.474, 15.111], [-6.138, 8.015, 15.105], [-2.779, 2.703, 15.124], [-4.924, 12.469, 15.117], [-4.553, 7.108, 15.109], [-4.446, 5.392, 15.124], [-3.478, 13.386, 15.119], [-3.585, 15.101, 15.119], [2.84, 8.025, 15.115], [-3.109, 8.037, 15.115], [-1.79, 10.706, 15.129], [-1.251, 1.8, 15.14], [-6.239, 9.8, 15.149], [-4.804, 10.702, 15.149], [-3.228, 9.807, 15.156], [-0.229, 9.801, 15.18], [0.197, 2.707, 15.179], [1.38, 7.109, 15.191], [-0.128, 8.047, 15.212], [-1.534, 7.128, 15.206], [0.096, 4.459, 15.226], [-1.415, 5.39, 15.202], [1.504, 5.374, 15.22], [1.318, 8.925, 16.93], [2.983, 6.246, 16.917], [-3.346, 11.588, 16.901], [-1.678, 8.923, 16.923], [-0.015, 6.251, 16.932], [1.651, 3.582, 16.926], [-4.681, 8.919, 16.906], [-3.01, 6.251, 16.918], [-1.349, 3.579, 16.932], [0.313, 0.91, 16.91], [-6.015, 6.245, 16.89], [-0.34, 11.592, 16.906], [-1.257, 1.797, 18.647], [-3.594, 15.139, 18.624], [-1.927, 12.471, 18.629], [-0.259, 9.805, 18.659], [1.41, 7.134, 18.658], [-4.927, 12.471, 18.646], [-3.26, 9.805, 18.64], [-1.591, 7.136, 18.658], [0.076, 4.465, 18.666], [-6.262, 9.801, 18.636], [-4.594, 7.136, 18.628], [-2.927, 4.466, 18.649], [2.899, 8.035, 18.639], [-3.437, 13.37, 18.626], [-1.767, 10.705, 18.645], [-0.102, 8.037, 18.668], [1.564, 5.367, 18.659], [-4.769, 10.703, 18.639], [-3.101, 8.036, 18.644], [-1.435, 5.368, 18.664], [0.232, 2.698, 18.653], [-6.104, 8.035, 18.62], [-4.435, 5.366, 18.632], [-2.772, 2.701, 18.654], [1.321, 8.922, 20.416], [2.986, 6.25, 20.403], [-3.348, 11.587, 20.399], [-1.679, 8.921, 20.418], [-0.012, 6.252, 20.426], [1.656, 3.583, 20.41], [-4.679, 8.92, 20.395], [-3.012, 6.255, 20.408], [-1.347, 3.584, 20.416], [0.32, 0.918, 20.396], [-6.015, 6.251, 20.382], [-0.343, 11.586, 20.41], [-1.257, 1.801, 22.165], [-3.595, 15.141, 22.133], [-1.922, 12.466, 22.156], [-0.254, 9.802, 22.188], [1.409, 7.134, 22.185], [-4.926, 12.469, 22.169], [-3.254, 9.804, 22.173], [-1.588, 7.134, 22.192], [0.078, 4.467, 22.182], [-6.259, 9.806, 22.154], [-4.584, 7.14, 22.136], [-2.922, 4.467, 22.183], [2.896, 8.04, 22.158], [-3.445, 13.37, 22.136], [-1.766, 10.705, 22.181], [-0.1, 8.037, 22.191], [1.561, 5.373, 22.184], [-4.771, 10.708, 22.165], [-3.098, 8.039, 22.171], [-1.43, 5.373, 22.194], [0.231, 2.707, 22.163], [-6.107, 8.044, 22.134], [-4.43, 5.367, 22.156], [-2.766, 2.702, 22.179], [1.323, 8.913, 23.913], [2.974, 6.247, 23.893], [-3.358, 11.581, 23.894], [-1.677, 8.913, 23.928], [-0.005, 6.258, 23.954], [1.657, 3.596, 23.911], [-4.68, 8.927, 23.87], [-3.0, 6.249, 23.91], [-1.337, 3.594, 23.92], [0.314, 0.929, 23.875], [-6.02, 6.253, 23.763], [-0.339, 11.582, 23.905]]}}], "notes_on_the_results": {"notes": ["in cells 1 and 2 the two interfaces together are rich in the semiconductor's anions, as the search could choose among a face's endings and add atoms; a real contact with fewer to draw on could have another barrier", "a negative interface energy may mean that the two crystals gain by reacting, or may come from where a free chemical potential was put in its range. The barrier is that of the arrangements found, and another search could give a different one", "the search could add or remove atoms at the chemical potentials given, as if from a reservoir, and the interface energy includes what that gained; had the two crystals been their only source, with pure elements left over, the same cells would give 0.68 J/m², or less if those elements reacted in turn"]}, "run_times": ["structure search with the learned potential PET-MAD, 7 runs (166 to 256 atoms): 860 to 1,989 s each on 16 vCPUs (AMD EPYC).", "r²SCAN relaxation in our DFT code, 2 runs (202 to 256 atoms): 179 to 423 s each on 16 vCPUs (AMD EPYC).", "r²SCAN single point in our DFT code (202 atoms): 1,429 s on 16 vCPUs (Intel Xeon).", "r²SCAN single point in our DFT code (256 atoms): 174 s on 60 vCPUs (Intel Xeon)."]}